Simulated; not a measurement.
{"formula": "V3MoO6", "space_group": "R3", "property": "lattice thermal conductivity", "of": {"temperature_K": 300}, "method": {"name": "the phonons' Boltzmann equation with three-phonon, four-phonon and isotope scattering but none by spins, and wave-like tunnelling between branches, on forces from r²SCAN+U", "program": "Our DFT code, phono3py 4.13 and FourPhonon 1.3, with our own scripts for the force constants", "known_error": "Our test against measurement left out runs that failed such a check."}, "notes": ["The crystal is taken as perfectly ordered, and any mixing of its elements on one kind of site, as in a solid solution, would usually lower the conductivity, and greatly if their masses differ widely.", "The forces are those of the antiferromagnetic state that was calculated, at 0 K. Heat that the spins carry is left out, and so is their scattering of phonons. That scattering would lower the lattice's part, above all where the spins are disordered. In our test at 300 K, MnF₂, MnO and MnTe, and NiO and Fe₂O₃ with a U, came out at 0.7 to 1.4 times their measured conductivities, but Cr₂O₃ at 3.4 times.", "An element's sites are numbered in the order in which the structure lists them.", "Wavevectors q are in the reciprocal axes of the conventional cell.", "The remaining notes are on the crystal's structure and ground state.", "In r²SCAN+U, our DFT code puts Mo₂O₃, of which our lists have no measured sample, 0.2 eV per Mo below a mixture of Mo and MoO₂, with the metal at its fitted energy. VASP, whose U acts on other orbitals, puts it 0.1 eV above. So the energy of a reaction in which trivalent Mo changes its valence is unsure by a few tenths of an eV per Mo, which can bear on the energy above the hull.", "The gap in r²SCAN+U may be too narrow, but a U on Mo or W can also open a gap in a crystal that is really a metal.", "r²SCAN+U can choose the wrong magnetic order, or give one to a crystal that really has none."], "caution": "Some of these results are doubtful; see the notes after them.", "structure": {"cell": {"a": 5.098, "c": 14.124}, "sites": [["V", "3a", 0, 0, 0], ["V", "3a", 0, 0, 0.1992], ["V", "3a", 0, 0, 0.5005], ["Mo", "3a", 0, 0, 0.6973], ["O", "9b", 0.0048, 0.687, 0.5975], ["O", "9b", 0.0143, 0.3066, 0.1011]], "relaxed_in": "r²SCAN+U (U = 1 eV on V and 2.7 eV on Mo)", "starting_structure": "a calculated one from the Materials Project"}, "values": {"conductivity_W_per_m_K": null}, "ground_state": {"method": "r²SCAN+U", "program": "our DFT code", "energy_above_hull_meV_per_atom": 14, "magnetic_order": "antiferromagnetic"}, "notes_on_the_results": {"notes": ["The conductivity isn't settled, since the fitted force constants miss the cubic forces by 30.0%, where the limit is 25%. That is a failure of the fit, which in a magnet or a metal can come of the electrons changing their state as the atoms move.", "The solution itself came to 10.5 W/(m K), as a mean over directions. That and the figures below may be far off, and count as no values. The force constants were fitted to the forces in 70 randomly displaced supercells, with Born charges found by perturbation theory in our DFT code with PBEsol+U, on the crystal as relaxed in that, with a U of 4.38 eV on Mo and 2.4 eV on V.", "By direction, the solution came to 10.4 W/(m K) in the plane of a and b, and 10.6 along c.", "The heat capacity is 2.99 MJ/(m³ K). In displacements as large as classical thermal motion's, the cubic forces are 16% of the harmonic ones. The strongest bonds set that figure, which says little of a loosely held atom. Over all the modes, most of which carry little heat, the phonons' widths are on average 1.5% of their frequencies. Four-phonon collisions make 2% of the scattering of those that carry the heat.", "Half of the heat is carried by phonons below 88 cm⁻¹, and nine tenths below 227, in a spectrum that reaches 660. Half is carried by free paths of over 37 nm, in modes that hold 0.91% of the heat capacity. Half is carried by phonons that are faster than 3.7 km/s, and half by those that live longer than 8.4 ps. These medians follow whichever modes still carry the heat, so more scattering can raise them.", "By frequency, in steps of 50 cm⁻¹ from zero, the shares of the heat are 16, 41, 25, 6, 5 and 3%, with 4% above 300. By branch, counted from the lowest at each wavevector, the first 6 carry 18, 34, 32, 2, 1 and 1%, and the other 24 together 11%.", "These are the 8 modes with the largest shares of the heat on this mesh of 1,089 wavevectors, each with its number of equivalent wavevectors, its frequency, speed and lifetime, and their joint share: branch 3 at q = (1/11, 0, 0), ×6, 53 cm⁻¹, 7.6 km/s, 43 ps, 8.6%; branch 3 at q = (0, 0, 1/3), ×2, 61 cm⁻¹, 7.6 km/s, 62 ps, 5.5%; branch 2 at q = (1/11, 0, 1/3), ×6, 40 cm⁻¹, 3.9 km/s, 68 ps, 3.5%; branch 2 at q = (1/11, 0, 0), ×6, 29 cm⁻¹, 3.9 km/s, 63 ps, 3.3%; branch 2 at q = (0, 1/11, 1/3), ×6, 41 cm⁻¹, 3.9 km/s, 49 ps, 2.6%; branch 3 at q = (1/11, 0, 1/3), ×6, 77 cm⁻¹, 7.1 km/s, 13 ps, 2.3%; branch 3 at q = (1/11, 1/11, 0), ×6, 91 cm⁻¹, 7.3 km/s, 14 ps, 2.1%; branch 3 at q = (0, 1/11, 1/3), ×6, 77 cm⁻¹, 7.0 km/s, 9.7 ps, 1.7%. The modes nearest Γ also stand for the longer waves that the mesh misses, so their shares, and those of the lowest frequencies, depend on the mesh.", "It would be 2% higher without four-phonon scattering, 1% higher with one isotope of each element, and the same by relaxation times, which treat every collision as resisting the flow. Tunnelling between modes gives 3% of it, or 0.36 W/(m K), which is left out of the shares of the heat above. Our own correction for the longest sound waves, which phono3py's mesh samples poorly, gives 13% of the conductivity. In grains of 100 nm, whose walls scatter every phonon, it is 6.72 W/(m K), or 64% as much. Of the heat in those grains, tunnelling aside, half is carried below 114 cm⁻¹ and nine tenths below 254, and the lowest three branches carry 75%. With the bulk crystal's tunnelling, the conductivity within such a grain is 6.66 W/(m K) along a, 6.66 along b and 6.83 along c. Tunnelling isn't calculated again for the mean values without four-phonon scattering, with one isotope of each element and in grains, but is held at 0.36 W/(m K).", "By the fitted force constants, the lowest optical mode at Γ is 206 cm⁻¹, moving the atoms mostly along c, with 64% of its kinetic energy on V (31% on V1 and 23% on V2) and 34% on Mo; and the lowest mode of the waves that double the cell, at q = (0, 0, 3/2), is 107 cm⁻¹, moving the atoms mostly perpendicular to c, with 57% of its kinetic energy on Mo, 22% on V (17% on V3) and 20% on O (12% on O2).", "A separate calculation of its harmonic spectrum, by frozen waves, found no imaginary mode at its own wavevectors."]}, "run_times": {"this_property": ["Drawing of randomly displaced supercells: 2 s on 4 vCPUs (AMD EPYC).", "Our DFT code, r²SCAN+U single point, 31 runs (spin-polarised): from 33 s (60 atoms, 2×2×2 k-mesh) to 4.1 min (100 atoms, 18 k-points) on 16 vCPUs, summing to 58 min.", "Our DFT code, r²SCAN+U single point, 36 runs (spin-polarised): from 82 s (60 atoms, 2×2×2 k-mesh) to 20 min (100 atoms, 2×2×2 k-mesh) on 4 vCPUs, summing to 3.5 h.", "Our DFT code, r²SCAN+U single point, 7 runs (spin-polarised): from 5 s (60 atoms, 16 k-points) to 10 s (100 atoms, 16 k-points) on one H100 GPU, summing to 47 s.", "Our DFT code, PBEsol+U single point, 5 runs (20 atoms, spin-polarised): from 7 s (49 k-points) to 22 s (256 k-points) on 4 vCPUs, summing to 60 s.", "Our DFT code, PBEsol+U single point (20 atoms, 242 k-points, spin-polarised): 9 s on 16 vCPUs (AMD EPYC).", "Our DFT code, PBEsol+U search for the lowest filling of the orbitals, 2 runs (20 atoms, 16 k-points, spin-polarised, light settings): 11 to 64 s each on 4 vCPUs (Intel Xeon).", "Our DFT code, PBEsol+U relaxation (20 atoms, 100 k-points, spin-polarised, 6 steps): 9 s on 16 vCPUs (AMD EPYC).", "Our DFT code, PBEsol+U single point with band energies (20 atoms, 242 k-points, bands at 119 k-points, spin-polarised): 4 s on one H100 GPU.", "Our DFT code, PBEsol+U single point with band energies, 2 runs (20 atoms, 242 k-points, spin-polarised): 28 s (bands at 23 k-points) and 45 s (bands at 26 k-points) on 4 vCPUs (Intel Xeon 6975P-C).", "Our DFT code, PBEsol+U DFPT permittivity and Born charges with their ground state (20 atoms, 108 k-points, 144-point k-mesh for the field's response in a reduced basis, spin-polarised): 7.8 min on 16 vCPUs (Intel Xeon).", "phono3py and FourPhonon, phonon Boltzmann transport with three-phonon scattering and randomly sampled four-phonon processes, after a fit of force constants to given forces (10 atoms, 1,089 three-phonon q-points): 5.0 min on 16 vCPUs (AMD EPYC).", "Together these used 33 vCPU-hours and 51 s of an H100."]}}